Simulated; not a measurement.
{"formula": "CoRu2Ga3", "space_group": "P4/mmm", "property": "Mössbauer parameters", "of": {"nucleus": "99Ru"}, "method": {"name": "r²SCAN", "program": "dft", "known_error": "In our tests its isomer shifts missed 11 measured ones by 0.06 mm/s on average, of a range of 1.9."}, "notes": ["The parameters are for atoms at rest. Velocities are for the γ ray of 89.4 keV. The coupling is eQVzz, for the excited level's tabulated quadrupole moment Q of +231 mb (Stone, IAEA, INDC(NDS)-0833, 2021).", "The hyperfine field rests on the calculated magnetic order, leaves out its orbital and dipolar parts, which can be as large, and isn't given as a value. In our tests on two oxides, with parallel spins, it was 0.9 and 2.9 times the measured one.", "The isomer shift is against Ru metal, from the density at the nucleus by a straight line that is fitted to the measured shifts of 11 sites. Four of those are complex ions, which we calculated in salts of our own choice. We haven't compared this nucleus's calculated couplings with measured ones.", "The gradients are those of the magnetic state, whose order, uneven filling of the orbitals or slight distortion can give a site a gradient or an asymmetry that the structure's symmetry forbids.", "The remaining notes are on the crystal's structure and ground state.", "r²SCAN puts the magnetic metals Cr, Fe and Co too low in energy beside many of their compounds, so one that has been made can seem unstable, most of all where that element is among its competing phases.", "r²SCAN can give a metal moments that are too large, or that the real one lacks, and can choose the wrong order."], "caution": "Some of these results are doubtful; see the notes after them.", "structure": {"cell": {"a": 2.967, "c": 8.819}, "sites": [["Co", "1a", 0, 0, 0], ["Ru", "2g", 0, 0, 0.326], ["Ga", "1d", 0.5, 0.5, 0.5], ["Ga", "2h", 0.5, 0.5, 0.1581]], "relaxed_in": "r²SCAN", "starting_structure": "a calculated one from the Alexandria database"}, "values": {"sites": {"Ru": {"isomer_shift_mm_per_s": -0.57, "quadrupole_coupling_mm_per_s": -0.06, "contact_hyperfine_field_T": null}}}, "ground_state": {"method": "r²SCAN", "program": "dft", "energy_above_hull_meV_per_atom": 54, "magnetic_order": "antiferromagnetic"}, "notes_on_the_results": {"notes": ["At Ru, a coarser mesh of k-points changes the quadrupole coupling by 0.02 mm/s.", "So its gradient, in 10²¹ V/m², isn't given as a value: Vzz = −0.81 at right angles to c and η = 0.06.", "At Ru the calculation gives a contact hyperfine field of size 3.7 T.", "By Löwdin's projections, Ru's d orbitals hold 7.55 electrons, and dxy + dx²−y² − (dxz + dyz)/2 − dz² is +0.02, with z along the axis of Vzz. These counts move charge from anions to cations, so they compare only between sites with like neighbours, and to about 0.03 electron. A positive imbalance makes Vzz more positive, but uneven p orbitals, which aren't counted, often outweigh it.", "The remaining notes are on the crystal's structure and ground state.", "In its magnetic order, a distortion strains the crystal by up to 0.6%, which is averaged out in the structure that is given."]}, "run_times": {"this_property": ["r²SCAN single point with electric field gradients, 2 runs (12 atoms, spin-polarised): 28 s (528 k-points) and 88 s (1,188 k-points) on 16 vCPUs (AMD EPYC).", "r²SCAN single point (12 atoms, 528 k-points, spin-polarised): 37 s on 16 vCPUs (AMD EPYC).", "Together these used 41 vCPU-minutes."]}}